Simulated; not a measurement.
{"formula": "FrLi3S2", "space_group": "C2/m", "property": "relaxed structure and formation energy", "method": {"name": "r²SCAN", "program": "dft", "known_error": "On compounds other than oxides and halides in our tests, it missed measured formation enthalpies by 0.06 eV per atom and volumes by 1.6% on average."}, "notes": ["A learned potential took the relaxation's first steps, and DFT finished it. No distortion of lower symmetry was looked for, except any that an order of spins or orbitals brings, so the crystal may be unstable against one.", "The values with spin–orbit coupling rest on a further run, with no atom moved. All the others leave it out.", "The hull is built from a list of measured and predicted phases of these elements, in the same method. Most of those were relaxed by a learned potential and then loosely by DFT, which in a few left the potential's cell as it was.", "A label such as Li1 counts that element's sites, in the structure's order.", "Our list of phases has no other structure of this formula, so none was compared.", "Nearly all the compounds of Fr from which the hull is built are copies of like elements' compounds, so a missing competing phase is likelier than usual.", "Francium has no stable isotope, so this crystal is radioactive.", "The gap in r²SCAN is typically 20 to 30% too narrow, by our tests."], "values": {"formation_energy_eV_per_atom": -1.395, "energy_above_hull_meV_per_atom": 23, "band_gap_eV": 3.39, "gap_is_direct": true, "least_direct_gap_eV": 3.39, "density_g_per_cm3": 3.78, "volume_Å3_per_atom": 22.54, "magnetic_order": "none", "formation_energy_with_spin_orbit_eV_per_atom": -1.397, "band_gap_with_spin_orbit_eV": 3.37, "least_direct_gap_with_spin_orbit_eV": 3.37, "dimensions_of_bonding": 3, "is_polar": false, "nearest_neighbours_Å": {"Li–S": 2.29, "Fr–Li": 3.6}, "neighbours": {"Fr": "8 Li at 3.60 to 4.24 Å, 7 S at 3.68 to 3.84 Å and 5 Fr (1 at 4.16, 2 at 4.22 and 2 at 4.56 Å)", "Li1": "3 S (2 at 2.29 and 1 at 2.35 Å), 8 Li (4 at 2.81 to 2.85, 3 at 3.20 to 3.25 and 1 at 3.75 Å) and 2 Fr at 3.60 and 3.88 Å", "Li2": "4 S (1 at 2.41, 1 at 2.48 and 2 at 2.63 Å), 6 Li (1 at 2.47, 4 at 2.79 to 2.85 and 1 at 3.75 Å) and 2 Fr at 3.93 Å [LiS₄ tetrahedron, angles 97 to 127°]", "Li3": "4 S (1 at 2.38, 2 at 2.59 and 1 at 2.72 Å), 8 Li (1 at 2.47, 5 at 2.81 to 3.25 and 2 at 4.22 Å) and 3 Fr (2 at 3.98 and 1 at 4.24 Å)", "S1": "6 Li at 2.35 to 2.63 Å and 3 Fr (2 at 3.75 and 1 at 3.84 Å)", "S2": "5 Li at 2.29 to 2.72 Å and 4 Fr (2 at 3.68 and 2 at 3.79 Å)"}, "lowest_mixture_of_other_formulas": [{"formula": "Li2S", "space_group": "Fm-3m", "share_of_atoms": 0.5, "formation_energy_eV_per_atom": -1.511, "structure_is_from": "the Materials Project"}, {"formula": "FrLiS", "space_group": "P4/nmm", "share_of_atoms": 0.5, "formation_energy_eV_per_atom": -1.325, "structure_is_by_analogy": true}], "energy_above_that_mixture_meV_per_atom": 23}, "structure": {"cell": {"a": 16.196, "b": 4.216, "c": 8.546, "beta": 112.04}, "sites": [["Fr", "4i", 0.1352, 0, 0.0418], ["Li", "4i", 0.0619, 0, 0.3913], ["Li", "4i", 0.311, 0, 0.5437], ["Li", "4i", 0.4061, 0, 0.3752], ["S", "4i", 0.1894, 0, 0.6414], ["S", "4i", 0.4726, 0, 0.7185]], "relaxed_in": "r²SCAN", "before_relaxation": {"source": "a guess, made by putting other elements into another crystal's structure, with its cell estimated from like compounds, by learned potentials and a fit to DFT's volumes", "space_group": "C2/m", "cell": {"a": 16.31, "b": 4.25, "c": 8.547, "beta": 112.85}, "sites": [["Fr", "4i", 0.1343, 0, 0.0426], ["Li", "4i", 0.0614, 0, 0.3915], ["Li", "4i", 0.3104, 0, 0.5423], ["Li", "4i", 0.4049, 0, 0.3732], ["S", "4i", 0.1912, 0, 0.645], ["S", "4i", 0.4741, 0, 0.7213]]}}, "notes_on_the_results": {"notes": ["Through its 3 S, Li1 shares edges with 4 Li, and corners with 5 Li (Li–S–Li 88 to 134°). Through its 4 S, Li2 shares a face with 1 Li, edges with 4 Li, and corners with 8 Li (Li–S–Li 104 to 139°). Through its 4 S, Li3 shares a face with 1 Li, edges with 3 Li, and corners with 9 Li (Li–S–Li 88 to 139°). That count leaves out Fr.", "The formation energy is relative to bcc Fr (a calculated form, as the solid has never been made), bcc Li and orthorhombic S₈.", "The relaxed crystal is itself among the listed phases, one built by analogy with a form of CsLi₃S₂.", "No moments survive from a start with parallel spins.", "The band gap is direct, at Γ."]}, "run_times": {"relaxation_and_ground_state": ["The learned potential PET-MAD, first guess at the structure, which DFT may not use (12 atoms): 23 s on 4 vCPUs (Intel Xeon).", "r²SCAN single point, 3 runs (12 atoms): from 5 s (24 k-points) to 19 s (36 k-points, spin-polarised) on 4 vCPUs (Intel Xeon), summing to 37 s.", "r²SCAN relaxation (12 atoms, 36 k-points, 7 steps): 34 s on 4 vCPUs (Intel Xeon).", "r²SCAN single point with band energies (12 atoms, 36 k-points, bands at 85 k-points): 12 s on 16 vCPUs (Intel Xeon).", "r²SCAN single point with band energies (12 atoms, 36 k-points, bands at 5 k-points): 6 s on 4 vCPUs (Intel Xeon).", "r²SCAN+SOC single point with band energies (12 atoms, 24 k-points, bands at 11 k-points): 24 s on 16 vCPUs (Intel Xeon).", "Together these used 16 vCPU-minutes."]}}